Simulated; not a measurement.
{"material": "ZnS₀.₁₂₅Se₀.₈₇₅/GaAs on GaAs(110)", "family": "junctions between semiconductors of different families", "design": {"substrate": "GaAs", "face": "110", "first": "ZnS0.125Se0.875", "second": "GaAs"}, "junction": "ZnS₀.₁₂₅Se₀.₈₇₅/GaAs on GaAs(110)", "substrate": "GaAs", "face": "110", "method": "VASP. Each layer is strained to the substrate's lattice and relaxed in r²SCAN+rVV10. Its band edges are HSE06's, plus the shift that spin–orbit coupling gives the valence edge in r²SCAN. A superlattice of the two, relaxed in r²SCAN, lines them up. An alloy's conduction edge is the centre of its lowest unfolded valley. Its valence edge comes from the centre of its cell's three top levels, split again by the standard three-band formula, with its parents' calculated splitting under this strain and the cell's own strength of spin–orbit coupling.", "check_against_measurements": {"summary": "Against 14 measured junctions between families, the barrier for holes missed by 0.38 eV on average and by up to 0.75. Ten have germanium or its tin alloy as one side, six of them from one laboratory, and all ten steps came out too large in size. Only two join a III–V to a II–VI, and both came out about 0.2 eV too small. The other two, with silicon and copper chloride, came out 0.6 eV too small, and silicon-rich layers were left out of these rules after that was seen. Ten were measured on (001), where the offset depends on the interface's make-up, and all were calculated on (110). Barriers for electrons missed by 0.34 on average, their changes were no better than predicting none, and the gaps weren't scored.", "properties": {"barrier for holes": {"bar": "missed, with values 0.38 eV off on average against a bar of 0.34, though its error in a change is 0.17 where predicting no change has 0.49", "least_change_taken_as_resolved": "0.65 eV"}}, "failed": {"barrier for electrons": "an error in a change of 0.34 eV, against a bar of 0.17 and 0.33 for predicting no change"}}, "limits": "The atoms are at rest and the interfaces abrupt. Each layer is taken as coherent and uniform, whether or not it could be grown so. This method's gaps are mostly too small, by up to about 0.3 eV in cubic III–V compounds, 0.5 in cubic II–VI ones and 0.9 in ZnO, so it can close a narrow gap that is really open. Real interfaces between families mix and dope each other, which is left out. Against the centre of the top levels in cells of 256 atoms, in r²SCAN without spin–orbit coupling, an alloy's valence edge was mostly within 0.04 eV, but up to 0.12 too low in alloys of very unlike anions, whose highest, partly localised level lay up to 0.18 above it. The small cell also mixes the valleys, so the conduction edge can lie 0.3 eV above the cell's lowest level, and is then uncertain by about 0.1.", "definition": "A barrier is the step in energy that a carrier meets in passing from the first layer into the second, as the mean of the superlattice's two interfaces. For electrons it is the second layer's conduction edge less the first's, and for holes the first layer's valence edge less the second's.", "barriers_eV": {"HSE06": {"electrons": -0.044, "holes": -0.976}, "HSE06 with spin–orbit coupling": {"electrons": -0.044, "holes": -0.988}}, "alignment_as_calculated": "of type I, with both carriers in the second layer, though its smaller barrier is near enough to zero for the method's error to change the type", "first_layer": {"material": "ZnS0.125Se0.875", "cell": "one special quasirandom structure of 32 atoms", "unstrained_a_by_Vegards_law_A": 5.613, "mean_strain_in_plane_percent": 0.68, "strain_along_growth_axis_percent": -0.49, "mean_tensile_stress_in_plane_GPa": 0.9, "mean_bond_lengths_A": {"Zn–S": 2.36, "Zn–Se": 2.449}, "band_gap_eV": {"HSE06": 2.432, "HSE06 with spin–orbit coupling": 2.336}, "HSE06_valleys_above_conduction_edge_eV": {"Γ": [0.0], "L": [1.19, 1.2, 1.29, 1.29], "X": [1.39, 1.38, 1.39], "Δ": [1.52, 1.51, 1.51]}, "splitting_of_top_two_valence_bands_from_its_parents_under_this_strain_eV": 0.048, "small_cells_own_highest_level_above_the_valence_edge_eV": 0.002, "structure_before_relaxing": {"cell_A": [[7.992, 0.0, 0.0], [0.0, 11.302, 0.0], [0.0, 0.0, 7.906]], "symbols": ["Zn", "S", "Zn", "Se", "Zn", "Se", "Zn", "S", "Zn", "Se", "Zn", "Se", "Zn", "Se", "Zn", "Se", "Zn", "Se", "Zn", "Se", "Zn", "Se", "Zn", "Se", "Zn", "Se", "Zn", "Se", "Zn", "Se", "Zn", "Se"], "positions_A": [[0.0, 0.0, 0.988], [0.0, 1.413, 2.965], [1.998, 2.826, 2.965], [1.998, 4.238, 0.988], [0.0, 0.0, 4.941], [0.0, 1.413, 6.918], [1.998, 2.826, 6.918], [1.998, 4.238, 4.941], [0.0, 5.651, 0.988], [0.0, 7.064, 2.965], [1.998, 8.476, 2.965], [1.998, 9.889, 0.988], [0.0, 5.651, 4.941], [0.0, 7.064, 6.918], [1.998, 8.476, 6.918], [1.998, 9.889, 4.941], [3.996, 0.0, 0.988], [3.996, 1.413, 2.965], [5.994, 2.826, 2.965], [5.994, 4.238, 0.988], [3.996, 0.0, 4.941], [3.996, 1.413, 6.918], [5.994, 2.826, 6.918], [5.994, 4.238, 4.941], [3.996, 5.651, 0.988], [3.996, 7.064, 2.965], [5.994, 8.476, 2.965], [5.994, 9.889, 0.988], [3.996, 5.651, 4.941], [3.996, 7.064, 6.918], [5.994, 8.476, 6.918], [5.994, 9.889, 4.941]]}, "structure_after_relaxing": {"cell_A": [[7.992, 0.0, 0.0], [0.0, 11.302, 0.0], [0.0, 0.0, 7.899]], "symbols": ["Zn", "S", "Zn", "Se", "Zn", "Se", "Zn", "S", "Zn", "Se", "Zn", "Se", "Zn", "Se", "Zn", "Se", "Zn", "Se", "Zn", "Se", "Zn", "Se", "Zn", "Se", "Zn", "Se", "Zn", "Se", "Zn", "Se", "Zn", "Se"], "positions_A": [[0.01, 0.064, 1.053], [0.014, 1.436, 2.972], [1.937, 2.821, 3.023], [1.991, 4.221, 0.999], [0.003, 0.054, 4.876], [0.014, 1.43, 6.906], [1.993, 2.875, 6.849], [1.988, 4.223, 4.923], [0.005, 5.642, 0.988], [0.008, 7.052, 2.975], [1.998, 8.471, 2.963], [1.983, 9.909, 0.995], [0.063, 5.586, 4.935], [0.006, 7.048, 6.898], [1.986, 8.479, 6.911], [1.986, 9.913, 4.93], [3.983, 0.007, 0.991], [3.985, 1.442, 2.97], [6.059, 2.765, 2.966], [6.003, 4.226, 1.001], [3.996, -0.001, 4.934], [3.983, 1.437, 6.905], [5.999, 2.82, 6.909], [6.001, 4.232, 4.924], [3.993, 5.633, 0.994], [3.988, 7.052, 2.975], [5.994, 8.462, 2.97], [6.005, 9.915, 0.996], [3.93, 5.576, 4.929], [3.987, 7.052, 6.898], [6.004, 8.472, 6.906], [6.008, 9.915, 4.93]]}}, "second_layer": {"material": "GaAs", "cell": "four atoms", "unstrained_a_by_Vegards_law_A": 5.651, "mean_strain_in_plane_percent": 0.0, "strain_along_growth_axis_percent": -0.0, "mean_tensile_stress_in_plane_GPa": -0.0, "mean_bond_lengths_A": {"Ga–As": 2.447}, "band_gap_eV": {"HSE06": 1.412, "HSE06 with spin–orbit coupling": 1.304}, "HSE06_valleys_above_conduction_edge_eV": {"Γ": [-0.0], "L": [0.35, 0.35, 0.35, 0.35], "Δ": [0.62, 0.62, 0.62], "X": [0.65, 0.65, 0.65]}, "r2SCAN_splitting_of_top_two_valence_bands_eV": 0.0, "structure_before_relaxing": {"cell_A": [[3.996, 0.0, 0.0], [0.0, 5.651, 0.0], [0.0, 0.0, 3.996]], "symbols": ["Ga", "As", "Ga", "As"], "positions_A": [[0.0, 0.0, 0.999], [0.0, 1.413, 2.997], [1.998, 2.826, 2.997], [1.998, 4.238, 0.999]]}, "structure_after_relaxing": {"cell_A": [[3.996, 0.0, 0.0], [0.0, 5.651, 0.0], [0.0, 0.0, 3.996]], "symbols": ["Ga", "As", "Ga", "As"], "positions_A": [[0.0, 0.0, 0.999], [0.0, 1.413, 2.997], [1.998, 2.826, 2.997], [1.998, 4.238, 0.999]]}}, "superlattice_before_relaxing": {"cell_A": [[7.992, 0.0, 0.0], [0.0, 11.302, 0.0], [0.0, 0.0, 31.782]], "symbols": ["Zn", "S", "Zn", "Se", "Zn", "Se", "Zn", "S", "Zn", "Se", "Zn", "Se", "Zn", "Se", "Zn", "Se", "Zn", "Se", "Zn", "Se", "Zn", "Se", "Zn", "Se", "Zn", "Se", "Zn", "Se", "Zn", "Se", "Zn", "Se", "Zn", "S", "Zn", "Se", "Zn", "Se", "Zn", "S", "Zn", "Se", "Zn", "Se", "Zn", "Se", "Zn", "Se", "Zn", "Se", "Zn", "Se", "Zn", "Se", "Zn", "Se", "Zn", "Se", "Zn", "Se", "Zn", "Se", "Zn", "Se", "Ga", "As", "Ga", "As", "Ga", "As", "Ga", "As", "Ga", "As", "Ga", "As", "Ga", "As", "Ga", "As", "Ga", "As", "Ga", "As", "Ga", "As", "Ga", "As", "Ga", "As", "Ga", "As", "Ga", "As", "Ga", "As", "Ga", "As", "Ga", "As", "Ga", "As", "Ga", "As", "Ga", "As", "Ga", "As", "Ga", "As", "Ga", "As", "Ga", "As", "Ga", "As", "Ga", "As", "Ga", "As", "Ga", "As", "Ga", "As", "Ga", "As", "Ga", "As"], "positions_A": [[0.01, 0.064, 1.053], [0.014, 1.436, 2.972], [1.937, 2.821, 3.023], [1.991, 4.221, 0.999], [0.003, 0.054, 4.876], [0.014, 1.43, 6.906], [1.993, 2.875, 6.849], [1.988, 4.223, 4.923], [0.005, 5.642, 0.988], [0.008, 7.052, 2.975], [1.998, 8.471, 2.963], [1.983, 9.909, 0.995], [0.063, 5.586, 4.935], [0.006, 7.048, 6.898], [1.986, 8.479, 6.911], [1.986, 9.913, 4.93], [3.983, 0.007, 0.991], [3.985, 1.442, 2.97], [6.059, 2.765, 2.966], [6.003, 4.226, 1.001], [3.996, 11.301, 4.934], [3.983, 1.437, 6.905], [5.999, 2.82, 6.909], [6.001, 4.232, 4.924], [3.993, 5.633, 0.994], [3.988, 7.052, 2.975], [5.994, 8.462, 2.97], [6.005, 9.915, 0.996], [3.93, 5.576, 4.929], [3.987, 7.052, 6.898], [6.004, 8.472, 6.906], [6.008, 9.915, 4.93], [0.01, 0.064, 8.952], [0.014, 1.436, 10.872], [1.937, 2.821, 10.922], [1.991, 4.221, 8.898], [0.003, 0.054, 12.775], [0.014, 1.43, 14.805], [1.993, 2.875, 14.749], [1.988, 4.223, 12.823], [0.005, 5.642, 8.888], [0.008, 7.052, 10.875], [1.998, 8.471, 10.863], [1.983, 9.909, 8.894], [0.063, 5.586, 12.834], [0.006, 7.048, 14.797], [1.986, 8.479, 14.81], [1.986, 9.913, 12.829], [3.983, 0.007, 8.89], [3.985, 1.442, 10.869], [6.059, 2.765, 10.866], [6.003, 4.226, 8.901], [3.996, 11.301, 12.834], [3.983, 1.437, 14.804], [5.999, 2.82, 14.809], [6.001, 4.232, 12.823], [3.993, 5.633, 8.893], [3.988, 7.052, 10.875], [5.994, 8.462, 10.869], [6.005, 9.915, 8.895], [3.93, 5.576, 12.828], [3.987, 7.052, 14.798], [6.004, 8.472, 14.805], [6.008, 9.915, 12.829], [0.0, 0.0, 16.798], [0.0, 1.413, 18.796], [1.998, 2.826, 18.796], [1.998, 4.238, 16.798], [0.0, 0.0, 20.794], [0.0, 1.413, 22.792], [1.998, 2.826, 22.792], [1.998, 4.238, 20.794], [0.0, 0.0, 24.79], [0.0, 1.413, 26.788], [1.998, 2.826, 26.788], [1.998, 4.238, 24.79], [0.0, 0.0, 28.785], [0.0, 1.413, 30.783], [1.998, 2.826, 30.783], [1.998, 4.238, 28.785], [0.0, 5.651, 16.798], [0.0, 7.064, 18.796], [1.998, 8.476, 18.796], [1.998, 9.889, 16.798], [0.0, 5.651, 20.794], [0.0, 7.064, 22.792], [1.998, 8.476, 22.792], [1.998, 9.889, 20.794], [0.0, 5.651, 24.79], [0.0, 7.064, 26.788], [1.998, 8.476, 26.788], [1.998, 9.889, 24.79], [0.0, 5.651, 28.785], [0.0, 7.064, 30.783], [1.998, 8.476, 30.783], [1.998, 9.889, 28.785], [3.996, 0.0, 16.798], [3.996, 1.413, 18.796], [5.994, 2.826, 18.796], [5.994, 4.238, 16.798], [3.996, 0.0, 20.794], [3.996, 1.413, 22.792], [5.994, 2.826, 22.792], [5.994, 4.238, 20.794], [3.996, 0.0, 24.79], [3.996, 1.413, 26.788], [5.994, 2.826, 26.788], [5.994, 4.238, 24.79], [3.996, 0.0, 28.785], [3.996, 1.413, 30.783], [5.994, 2.826, 30.783], [5.994, 4.238, 28.785], [3.996, 5.651, 16.798], [3.996, 7.064, 18.796], [5.994, 8.476, 18.796], [5.994, 9.889, 16.798], [3.996, 5.651, 20.794], [3.996, 7.064, 22.792], [5.994, 8.476, 22.792], [5.994, 9.889, 20.794], [3.996, 5.651, 24.79], [3.996, 7.064, 26.788], [5.994, 8.476, 26.788], [5.994, 9.889, 24.79], [3.996, 5.651, 28.785], [3.996, 7.064, 30.783], [5.994, 8.476, 30.783], [5.994, 9.889, 28.785]]}, "superlattice_after_relaxing": {"cell_A": [[7.992, 0.0, 0.0], [0.0, 11.302, 0.0], [0.0, 0.0, 31.782]], "symbols": ["Zn", "S", "Zn", "Se", "Zn", "Se", "Zn", "S", "Zn", "Se", "Zn", "Se", "Zn", "Se", "Zn", "Se", "Zn", "Se", "Zn", "Se", "Zn", "Se", "Zn", "Se", "Zn", "Se", "Zn", "Se", "Zn", "Se", "Zn", "Se", "Zn", "S", "Zn", "Se", "Zn", "Se", "Zn", "S", "Zn", "Se", "Zn", "Se", "Zn", "Se", "Zn", "Se", "Zn", "Se", "Zn", "Se", "Zn", "Se", "Zn", "Se", "Zn", "Se", "Zn", "Se", "Zn", "Se", "Zn", "Se", "Ga", "As", "Ga", "As", "Ga", "As", "Ga", "As", "Ga", "As", "Ga", "As", "Ga", "As", "Ga", "As", "Ga", "As", "Ga", "As", "Ga", "As", "Ga", "As", "Ga", "As", "Ga", "As", "Ga", "As", "Ga", "As", "Ga", "As", "Ga", "As", "Ga", "As", "Ga", "As", "Ga", "As", "Ga", "As", "Ga", "As", "Ga", "As", "Ga", "As", "Ga", "As", "Ga", "As", "Ga", "As", "Ga", "As", "Ga", "As", "Ga", "As", "Ga", "As"], "positions_A": [[0.006, 0.06, 1.015], [0.015, 1.371, 2.987], [1.937, 2.751, 3.031], [1.989, 4.174, 1.012], [0.002, -0.007, 4.882], [0.013, 1.375, 6.907], [1.992, 2.817, 6.85], [1.987, 4.164, 4.924], [0.004, 5.64, 0.925], [0.009, 6.977, 2.976], [1.998, 8.398, 2.955], [1.984, 9.863, 0.99], [0.063, 5.528, 4.939], [0.009, 6.993, 6.903], [1.989, 8.427, 6.905], [1.988, 9.853, 4.916], [3.987, 0.002, 0.938], [3.985, 1.375, 2.973], [6.06, 2.697, 2.959], [6.004, 4.175, 0.987], [3.998, 11.244, 4.936], [3.984, 1.382, 6.907], [6.0, 2.768, 6.902], [6.001, 4.173, 4.911], [3.994, 5.626, 0.939], [3.986, 6.977, 2.98], [5.993, 8.383, 2.969], [6.004, 9.865, 1.008], [3.928, 5.517, 4.935], [3.989, 6.996, 6.903], [6.005, 8.417, 6.902], [6.008, 9.852, 4.92], [0.01, 0.008, 8.949], [0.016, 1.375, 10.871], [1.938, 2.757, 10.914], [1.992, 4.164, 8.896], [0.003, -0.017, 12.768], [0.012, 1.386, 14.79], [1.994, 2.876, 14.798], [1.988, 4.15, 12.812], [0.008, 5.587, 8.894], [0.01, 6.99, 10.888], [2.0, 8.411, 10.858], [1.986, 9.855, 8.89], [0.066, 5.513, 12.844], [0.008, 6.998, 14.806], [1.991, 8.471, 14.86], [1.987, 9.844, 12.824], [3.986, -0.044, 8.895], [3.989, 1.381, 10.882], [6.064, 2.707, 10.862], [6.005, 4.17, 8.897], [3.999, 11.23, 12.842], [3.984, 1.388, 14.814], [5.998, 2.82, 14.869], [6.004, 4.158, 12.822], [3.994, 5.575, 8.896], [3.988, 6.988, 10.885], [5.994, 8.399, 10.862], [6.006, 9.858, 8.891], [3.93, 5.497, 12.83], [3.987, 6.999, 14.789], [6.0, 8.459, 14.848], [6.01, 9.844, 12.82], [0.002, -0.008, 16.859], [-0.002, 1.486, 18.792], [1.998, 2.897, 18.789], [1.999, 4.268, 16.772], [-0.001, 0.065, 20.791], [-0.001, 1.477, 22.79], [1.997, 2.888, 22.794], [1.997, 4.301, 20.794], [-0.001, 0.063, 24.79], [-0.001, 1.476, 26.788], [1.997, 2.889, 26.792], [1.996, 4.301, 24.792], [-0.001, 0.071, 28.791], [-0.002, 1.438, 30.812], [1.995, 2.814, 30.712], [1.998, 4.318, 28.787], [0.001, 5.642, 16.883], [-0.001, 7.144, 18.803], [1.997, 8.554, 18.807], [1.998, 9.915, 16.788], [-0.001, 5.714, 20.793], [-0.001, 7.126, 22.789], [1.997, 8.538, 22.8], [1.997, 9.955, 20.808], [-0.001, 5.712, 24.784], [-0.001, 7.128, 26.775], [1.997, 8.538, 26.787], [1.997, 9.954, 24.794], [-0.002, 5.729, 28.775], [-0.002, 7.095, 30.791], [1.994, 8.473, 30.709], [1.998, 9.963, 28.78], [3.993, -0.006, 16.871], [3.997, 1.486, 18.8], [5.993, 2.901, 18.805], [5.992, 4.269, 16.794], [3.995, 0.064, 20.795], [3.995, 1.477, 22.79], [5.993, 2.887, 22.799], [5.993, 4.302, 20.806], [3.995, 0.062, 24.784], [3.995, 1.478, 26.776], [5.993, 2.888, 26.788], [5.993, 4.301, 24.793], [3.995, 0.075, 28.774], [3.996, 1.44, 30.787], [5.995, 2.816, 30.698], [5.992, 4.318, 28.778], [3.994, 5.647, 16.874], [3.996, 7.144, 18.799], [5.993, 8.558, 18.801], [5.992, 9.914, 16.774], [3.995, 5.714, 20.791], [3.995, 7.126, 22.789], [5.993, 8.538, 22.798], [5.993, 9.955, 20.805], [3.995, 5.711, 24.786], [3.995, 7.129, 26.778], [5.993, 8.539, 26.789], [5.993, 9.954, 24.794], [3.995, 5.734, 28.782], [3.996, 7.094, 30.807], [5.995, 8.479, 30.72], [5.991, 9.964, 28.784]]}, "run_times": ["r²SCAN+rVV10 relaxation of a strained layer in VASP, 2 runs (4 to 32 atoms): 31 to 1,736 s each on 16 vCPUs (AMD EPYC).", "r²SCAN and HSE06 levels of a strained layer in VASP, 2 runs (4 to 32 atoms): 118 to 1,554 s each on 16 vCPUs (AMD EPYC).", "r²SCAN levels of a strained layer, without and with spin–orbit coupling, in VASP, 2 runs (4 to 32 atoms): 30 to 823 s each on 16 vCPUs (AMD EPYC).", "r²SCAN relaxation of the superlattice in VASP (128 atoms): 2,460 s on 60 vCPUs (AMD EPYC)."]}